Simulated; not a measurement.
{"formula": "PdSiSe3", "space_group": "C2/m", "property": "large polarons", "method": {"name": "r²SCAN+rVV10, by Fröhlich's model and Feynman's solution of it, from the band masses, the Born charges and the vibrations at Γ, with the response to a field in r²SCAN", "program": "dft", "known_error": "In our tests on six simple semiconductors and halides, the electrons' coupling lay within 20% of the value that follows from measurements in five (listed by Devreese, arXiv:cond-mat/0004497) and was half of it in CuCl (whose measured phonon we took from memory), and holes, edges of d or f bands and compounds of Pb, Bi or Po weren't tested."}, "notes": ["Spin–orbit coupling is left out. Where an edge is made of the levels of Se, other than s levels, it can change that carrier's mass severalfold, and the other values change with the mass.", "Masses are in electron masses, at the polar phonons' energy from each band edge, and α is the Fröhlich coupling. The model leaves out short-range forces, which can trap a carrier whatever its α.", "Here k is in the reciprocal vectors of the cell that is given.", "The remaining notes are on the crystal's structure and ground state.", "The gap in r²SCAN+rVV10 is typically 20 to 30% too narrow, by our tests."], "caution": "Some of these results are doubtful; see the notes after them.", "values": {"electron_frohlich_coupling": 0.138, "electron_polaron_binding_meV": 5.8, "electron_polaron_mass_m_e": 0.42, "hole_frohlich_coupling": 0.229, "hole_polaron_binding_meV": 9.7, "hole_polaron_mass_m_e": 1.3, "mean_longitudinal_polar_phonon_meV": 42}, "structure": {"cell": {"a": 14.609, "b": 3.579, "c": 9.484, "beta": 105.62}, "sites": [["Pd", "4i", 0.1099, 0, 0.4716], ["Si", "4i", 0.4145, 0, 0.1965], ["Se", "4i", 0.1286, 0, 0.9604], ["Se", "4i", 0.3211, 0, 0.3549], ["Se", "4i", 0.4241, 0, 0.7116]], "relaxed_in": "r²SCAN+rVV10", "starting_structure": "a calculated one, made by putting other elements into a structure from the Materials Project or the Crystallography Open Database and relaxing it with the learned potential PET-OMat"}, "ground_state": {"method": "r²SCAN+rVV10", "program": "dft", "energy_above_hull_meV_per_atom": 0, "magnetic_order": "none"}, "notes_on_the_results": {"notes": ["ε∞ is 8.01 and ε₀ is 8.88, and 1/ε∞ − 1/ε₀, as a mean over directions, is 0.0115. The longitudinal polar modes that screen most lie between 30 and 58 meV.", "Electrons, at a point near k = (0.04, 0.23, 0.48): the conductivity mass is 0.41, and α uses ⟨√m⟩² = 0.44. Summed over the polar modes, α is 0.14, and with a mean phonon of 42 meV the length √(ħ/2mω) is 14.4 Å. The polaron is bound by 5.8 meV, and its mass is 0.42. With the band's anisotropy, the coupling adds to the polaron's mass, to first order, as α = 0.16 would in a round band. By direction and band, the masses run from about 0.29 to 1.2 or more, so one mass stands for them only roughly.", "Holes, at a point near k = (0.16, 0, 0.44): the conductivity mass is 1.2, and α uses ⟨√m⟩² = 1.1. Summed over the polar modes, α is 0.23, and with a mean phonon of 42 meV the length √(ħ/2mω) is 8.9 Å. The polaron is bound by 9.7 meV, and its mass is 1.3. Another valley at a point near k = (0.59, 0.21, −0.26), 0.08 eV further from the gap, is left out.", "Each band within 0.12 eV of an edge is calculated out to 0.4 Å⁻¹ from it, and interpolated smoothly between the calculated directions. The conductivity mass is from the carriers' mean squared speed in those bands, by Boltzmann's weights. Their kT is set to two fifths of the phonons' energy, so that a parabolic band's current would be carried at that energy.", "For the coupling and the range of masses, a band is taken as a parabola in each direction, which understates α and the polaron's mass where it flattens further out. Where it doesn't reach the phonons' energy, the parabola is fitted where it comes nearest to that, and is rough. In the coupling, a split-off band counts by its Boltzmann factor at 300 K, or is left out if it's over 0.04 eV away and flat in some direction. A polaron's mass is the conductivity mass times the factor that Feynman's whole solution gives for the ellipsoid that best fits its band.", "With so narrow a calculated gap, ε∞ and a light band's mass can be far off, and the polarons' values with them."]}, "run_times": {"this_property": ["r²SCAN+rVV10 finite-difference Γ-point phonons with their ground state (10 atoms, 120 k-points): 1.8 min on 16 vCPUs (AMD EPYC).", "r²SCAN DFPT permittivity and Born charges with their ground state (10 atoms, 120 k-points, further k-points of its own for the field's response): 46 s on 16 vCPUs (AMD EPYC).", "r²SCAN+rVV10 single point with band energies, 2 runs (10 atoms, 60 k-points): 9 s (bands at 197 k-points) and 14 s (bands at 393 k-points) on 16 vCPUs (AMD EPYC).", "r²SCAN+rVV10 single point with band energies, 4 runs (10 atoms, 60 k-points): from 10 s (bands at 1 k-point) to 18 s (bands at 26 k-points) on 4 vCPUs (AMD EPYC), summing to 59 s.", "Together these used 51 vCPU-minutes."]}}